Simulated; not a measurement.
{"formula": "EuAg2", "space_group": "Imma", "property": "optical response and colour of a metal", "method": {"name": "r²SCAN", "program": "dft", "known_error": "In our tests on 21 metals, its reflectance near 633 nm missed the measured one by 4 percentage points in the median, but by 19 to 28 in copper, TiN and AuAl₂, and in an earlier test by 38 in VN."}, "notes": ["The spectrum is that of independent particles, without local fields or spin–orbit coupling. The free electrons' damping isn't calculated, but taken as 0.1 eV. The transitions between bands are smeared by 0.1 eV, and their lifetimes, which would smooth peaks and dips, are left out.", "A reflectance is a flat surface's at normal incidence, and the colour is that of its mirror reflection in daylight. They and ε are means over polarisations. The film is free-standing and has that mean ε, and the sunlight is AM1.5G. The sphere is far smaller than the wavelength, and a value for a range is a mean over photon energy.", "r²SCAN puts the filled d bands of Ag too high, so any transitions from them begin too low, in a true metal by some tenths of an eV. These are the figures of the magnetic order that is given, and can change much with that order. The plasma energy and colour can be far off if the moments are false. r²SCAN misplaces the f levels of Eu, so the transitions from or to them are unreliable.", "The lowest plasmon is taken as the first energy at which ε₁ rises through zero with an ε₂ under 2, or under 5 if that zero is sharp. The strongest peak of energy loss can lie far higher. Over 8 eV ε₁ often grazes zero, so the plasmon can be many eV wide, and another zero could have counted. Its energy hasn't been tested against measurement.", "The remaining notes are on the crystal's structure and ground state.", "r²SCAN puts Eu's filled 4f levels too high, which narrows the gap of a compound of divalent Eu or closes it, and its volume can be 5% too small.", "r²SCAN can choose the wrong magnetic order in a metal."], "caution": "The crystal's structure or ground state is in some doubt; see the notes after the results.", "structure": {"cell": {"a": 4.772, "b": 7.439, "c": 8.188}, "sites": [["Eu", "4e", 0, 0.25, 0.0437], ["Ag", "8h", 0, 0.0521, 0.6633]], "relaxed_in": "r²SCAN", "starting_structure": "a measured one from the Crystallography Open Database"}, "values": {"unscreened_plasma_energy_of_free_electrons_eV": 3.98, "least_unscreened_plasma_energy_over_polarisations_eV": 3.65, "polarisation_of_plasmon_and_onset": "along a", "lowest_plasmon_eV": 8.33, "interband_onset_eV": null, "reflectance_percent": {"450 nm": 60, "550 nm": 63, "633 nm": 64, "650 nm": 63}, "permittivity_at_633_nm": {"ε1": -9.8, "ε2": 15}, "interband_ε2": {"0.5 eV": 63, "0.75 eV": 44, "1 eV": 28, "1.25 eV": 24, "1.5 eV": 21, "2 eV": 14, "3 eV": 5.6, "5 eV": 4.1}, "plasmonic_quality_−ε1/ε2_at_633_nm": 0.64, "colour_CIELAB": {"L*": 84, "a*": -1, "b*": 3, "C*": 4}, "sunlight_absorbed_by_an_opaque_piece_percent": 36, "daylight_through_a_10_nm_film_percent": 35, "width_of_hyperbolic_range_eV": 0.0, "absorption_of_a_small_sphere_in_water_um2_per_um3": {"400 to 700 nm": 30, "700 to 1350 nm": 6.0}, "mean_interband_ε2_from_800_to_2500_nm": 34}, "ground_state": {"method": "r²SCAN", "program": "dft", "energy_above_hull_meV_per_atom": 0, "magnetic_order": "ferromagnetic", "kind_of_order_is_decided_in_this_method": false}, "notes_on_the_results": {"notes": ["The free electrons' plasma energy is 3.98 eV (4.5 along a, 3.6 along b and 3.8 along c). The plasmon is given for light polarised along a, where the crystal conducts best. That polarisation's ε₁ first rises through zero at 3.94 eV, but with an ε₂ of 3.0 that is too damped to count as a plasmon. With such a loss a zero counts only if its width is under a fifth of its energy, and this one's width is 1.17 eV. The lowest zero that is sharp, or has little loss, is the plasmon at 8.33 eV.", "Up to 8 eV, the mean ε₂ of the transitions between bands has a local peak of 4.5 at 5.6 eV. For light polarised along a, the ε₂ of the transitions between bands is already over 1 at 0.3 eV, the lowest energy that is looked at, so no onset is given. A clear window, in which it stays under 1 just above the plasmon, is looked for only where the plasmon lies under 5 eV.", "At 633 nm, by axis, ε is −11 + 15i along a, −4.1 + 13i along b and −14 + 18i along c. Depending on the polarisation, it reflects 67% along a, 54% along b and 70% along c, a contrast of 16 points.", "Between 0.5 and 5 eV, a small sphere of it in water absorbs with its most prominent peak at 3.44 eV, where its cross-section for each volume is 85 μm² per μm³ and ε is −2.3 + 3.0i for the polarisation that absorbs most. The sphere's plasmon needs ε₁ near −3.5 and a small ε₂.", "From 3.95 eV to 4.50 eV, ε₁ is negative for one polarisation and positive for another, and that is the widest of several such stretches. But to count as hyperbolic it has to be larger in size than ε₂ in both, and no such range is 0.05 eV wide. Within that stretch it comes nearest at 4.28 eV, where ε is 0.88 + 3.7i along a, −0.72 + 2.9i along b and 0.59 + 3.5i along c.", "The remaining notes are on the crystal's structure and ground state.", "Learned potentials relaxed some other structures of this formula and put them higher, and DFT didn't calculate them, so one may still be lower.", "The magnetic order is undecided, since the lowest states are too close to rank with confidence."]}, "run_times": {"this_property": ["r²SCAN single point with independent-particle optics (6 atoms, 768 k-points, 65 empty bands, spin-polarised): 18 min on 16 vCPUs (AMD EPYC)."]}}